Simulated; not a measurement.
{"formula": "Cs3AgMn2Cl9", "space_group": "P-3m1", "property": "magnetic ground state among collinear orders", "method": {"name": "r²SCAN+U+rVV10 (U = 1.7 eV on Mn)", "program": "dft", "known_error": "On oxides and halides with a U in our tests, it told rightly whether a magnet has a net moment or is an antiferromagnet in 158 of 184, missed measured ordered moments by 0.3 μB on average, and gave an order to 10 of 11 that really have none. Its competing phases and elements may have used any of our builds. Put on one zero, their energies agreed within 0.13 meV per atom in nine of ten, but about one magnetic run in fifty ended in another state."}, "notes": ["The moments are spins alone, and a site's is that within a sphere whose radius is about 0.4 of its atom's shortest bond.", "The polarisation is averaged over about 0.1 eV."], "caution": "Some of these results are doubtful; see the notes after them.", "structure": {"cell": {"a": 7.185, "c": 8.819}, "sites": [["Cs", "1a", 0, 0, 0], ["Cs", "2d", "1/3", "2/3", 0.3378], ["Ag", "1b", 0, 0, 0.5], ["Mn", "2d", "1/3", "2/3", 0.8333], ["Cl", "3e", 0.5, 0, 0], ["Cl", "6i", 0.1713, 0.8287, 0.675]], "relaxed_in": "r²SCAN+U+rVV10 (U = 1.7 eV on Mn)", "starting_structure": "a calculated one from the Alexandria database"}, "values": {"magnetic_order": "ferromagnetic", "kind_of_order_is_decided_in_this_method": true, "net_moment_μB_per_formula_unit": 9.0, "magnetisation_T": 0.27, "site_moments_μB": {"Ag": -0.19, "Mn": 4.31}, "spin_polarisation_at_fermi_level_percent": 100, "whole_band_gap_of_the_insulating_spin_eV": 4.33, "list_of_orders": [{"order": "parallel spins", "energy_meV_per_magnetic_atom": 0}, {"order": "spins opposed in all of the Mn–Mn pairs at 5.09 Å and none at 7.19 Å", "energy_meV_per_magnetic_atom": 45}, {"order": "spins opposed in none of the Mn–Mn pairs at 5.09 Å and 1/3 at 7.19 Å", "energy_meV_per_magnetic_atom": 67}, {"order": "spins opposed in 1/3 of the Mn–Mn pairs at 5.09 Å and 2/3 at 7.19 Å", "energy_meV_per_magnetic_atom": 76}]}, "ground_state": {"method": "r²SCAN+U+rVV10", "program": "dft", "energy_above_hull_meV_per_atom": 4}, "notes_on_the_results": {"notes": ["By their coarse meshes of k-points, the list's energies can be several meV off.", "The pairs that Cl bridges at over 140° are Ag–Cl–Mn at 5.08 Å (179°), all opposed; and Mn–Cl–Mn at 5.09 Å (180°), all parallel.", "This is the lowest state found from 11 collinear starts. The list's distances and energies, per Mn, are from rougher runs with fewer k-points, on the structure relaxed from parallel spins. With the two compared states relaxed and with the full k-points, the best other state lies 37 meV per Mn higher. The list leaves out further states, from +79 up.", "The Mn ions lie on a symmetry axis and, by a rough count from the net moment, may have their d level partly filled, and no run started from a Jahn–Teller distortion that alternates from ion to ion. So r²SCAN+U+rVV10 could have missed a gap that needs such a distortion, or an order of the orbitals or charges.", "The electrons with a U may settle in several states, and this is the lowest that a search found in this cell.", "The ground state's Fermi level lies about 0.5 eV below a gap of about 2.6 eV, with 1 hole between them for every 15 atoms. It is a half-metal, with its gap in the minority spin.", "The crystal comes out as a metal with its U, which suits insulators: a U favours moments, and an order of charges or orbitals that would open a gap can be missed."]}}